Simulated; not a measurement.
{"formula": "Sr4GeTe5", "space_group": "I4", "property": "effective masses", "method": {"name": "r²SCAN+rVV10 without spin–orbit coupling or phonons, as the bare bands' conductivity masses, averaged over each edge's carriers at 300 K", "program": "The DFT code and BoltzTraP2 26.3.1", "known_error": "In our tests against HSE06 with spin–orbit coupling, r²SCAN's mean masses were 8% off for the electrons of 12 semiconductors and 13% off for the holes of nine, which were mostly too light."}, "notes": ["A carrier's mass is the harmonic mean over directions.", "The distance to the next band is the least at one k-point, among the states within 0.1 eV of the edge.", "Spin–orbit coupling on its heavy atoms can change the masses markedly.", "Coordinates of k are in the reciprocal axes of the conventional cell.", "The remaining notes are on the crystal's structure and ground state.", "The gap in r²SCAN+rVV10 is typically 20 to 30% too narrow, by our tests.", "With spin–orbit coupling a gap in r²SCAN+rVV10 is usually too narrow, so it needn't be nearer the real one than the gap without."], "values": {"electron_mass_mₑ": 0.43, "electron_masses_by_direction_mₑ": {"in the ab plane": 0.49, "along c": 0.35}, "electron_density_of_states_mass_mₑ": 0.9, "effective_density_of_conduction_states_at_300_K_per_cm3": 2.1e+19, "conduction_bottom_at": "zone-boundary point k = (0.5, 0.5, 0)", "distance_to_the_next_conduction_band_eV": 0.44, "hole_mass_mₑ": 0.97, "hole_masses_by_direction_mₑ": {"in the ab plane": 1.1, "along c": 0.77}, "hole_density_of_states_mass_mₑ": 2.1, "effective_density_of_valence_states_at_300_K_per_cm3": 7.8e+19, "valence_top_at": "near k = (0.23, 0.1, 0)", "distance_to_the_next_valence_band_eV": 0.07}, "structure": {"cell": {"a": 10.361, "c": 6.616}, "sites": [["Sr", "8c", 0.0971, 0.301, 0], ["Ge", "2a", 0, 0, 0.4568], ["Te", "2a", 0, 0, 0.0395], ["Te", "8c", 0.0957, 0.2864, 0.4991]], "relaxed_in": "r²SCAN+rVV10", "starting_structure": "a calculated one from the Alexandria database"}, "ground_state": {"method": "r²SCAN+rVV10", "program": "dft", "energy_above_hull_meV_per_atom": 57, "magnetic_order": "none"}, "run_times": {"this_property": ["r²SCAN+rVV10 single point with band energies, 2 runs (10 atoms, 32 k-points): 11 s (bands at 1 k-point) and 22 s (bands at 28 k-points) on 4 vCPUs (AMD EPYC).", "r²SCAN+rVV10 single point with band energies, 5 runs (10 atoms, 32 k-points): from 28 s (bands at 261 k-points) to 33 s (bands at 271 k-points) on 16 vCPUs (AMD EPYC), summing to 2.5 min.", "BoltzTraP2, band interpolation and Boltzmann transport (10 atoms, 5 bands, 711 irreducible k-points): 14 s on 4 vCPUs (AMD EPYC).", "Together these used 43 vCPU-minutes."]}}